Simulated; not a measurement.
{"formula": "Mg2VN3", "space_group": "Cmc2_1", "property": "point defect", "of": {"defect": "N vacancy", "site": ["N", "8b", 0.1484, 0.1839, 0.5824]}, "method": {"name": "r²SCAN supercell at one k-point, searched from several starting structures in PBEsol, corrected for its size, and set against HSE06's band edges", "program": "VASP 6.6.1, with our DFT code for the band edges and the permittivity, our DFT code for the search for higher spins, and pydefect 0.10.1 for the correction", "known_error": "Seven anion vacancies' levels were 0.6 eV from measured ones on average; formation energies were 0.5 eV off for Schottky and Frenkel pairs, nearly all in halides, and a like calculation of neutral oxygen vacancies was 0.8 eV off."}, "notes": ["Charges from +3 to −1 were calculated, in a supercell of 72 atoms whose images lie 9.8 Å apart. There, at one mean-value k-point, away from Γ, VASP relaxed eleven defect structures with PBEsol, and then, with r²SCAN, the best at each charge that the defect held. A relaxation stops, often at its first step in the second functional, once it is predicted to gain under 4 meV more in the first or 8 meV in the second, and that gain is counted. One that runs out of steps may have up to 50 meV left. The size correction (after Kumagai and Oba) uses a static permittivity of 10.4 to 14.4 by axis. Of two sites it is on the one that is lowest at a charge of +3, by 0.79 eV in PBEsol. Its other charges were started only there, and on another site its levels may differ.", "The remaining notes are on the crystal's structure and ground state.", "The gap in r²SCAN is typically 20 to 30% too narrow, by our tests."], "caution": "Some of these results are doubtful; see the notes after them.", "values": {"host_band_gap_eV": 3.06, "stable_charges": null, "transition_levels": [{"charges": "+2/+1", "above_valence_band_eV": 0.99, "below_conduction_band_eV": 2.07}, {"charges": "+1/0", "above_valence_band_eV": null, "below_conduction_band_eV": null}], "formation_energy_with_fermi_level_at_valence_band_top_eV": {"+3": -1.3, "+2": -1.55, "+1": -0.56, "0": null}, "formation_energy_with_fermi_level_in_mid_gap_eV": 0.97, "growth_for_these_energies": {"favours_the_defect": "most", "chemical_potentials_from_elements_at_0_K_eV": {"N": -1.77}, "in_equilibrium_with": ["solid Mg₃N₂ from the Materials Project", "solid VN from the Materials Project"]}, "opposite_growth": {"chemical_potentials_from_elements_at_0_K_eV": {"N": -1.03}, "in_equilibrium_with": ["N₂ gas at 1000 K and 1 bar"], "adds_to_formation_energy_eV": 0.74}, "unpaired_electrons": {"+2": 1, "+1": 0, "0": null}, "capture_of_a_carrier": {"charge_before": 2, "captures": "electron", "zero_phonon_line_eV": 2.07, "relaxation_energy_eV": 0.46, "mean_phonon_energy_meV": 59, "huang_rhys_factor": null, "classical_barrier_to_nonradiative_capture_eV": null, "emission_peak_if_radiative_eV": 1.61, "emission_width_at_300_K_eV": 0.43}}, "structure": {"cell": {"a": 9.849, "b": 5.788, "c": 5.05}, "sites": [["Mg", "8b", 0.1648, 0.1661, 0], ["V", "4a", 0, 0.3361, 0.4943], ["N", "4a", 0, 0.3641, 0.1296], ["N", "8b", 0.1484, 0.1839, 0.5824]], "relaxed_in": "r²SCAN", "starting_structure": "a calculated one from the Materials Project"}, "ground_state": {"method": "r²SCAN", "program": "our DFT code", "energy_above_hull_meV_per_atom": 0, "magnetic_order": "none"}, "notes_on_the_results": {"notes": ["Aligned by the mean electrostatic potential, HSE06's valence-band top lies 0.51 eV below r²SCAN's, and its conduction-band bottom 0.38 eV above r²SCAN's, whose gap is 2.17 eV with the supercell's settings. Unless it is said below, a deep level stays put while those edges move, so its depth changes by that edge's shift.", "At a charge of +2, with one unpaired electron and 70% of the atoms' spin on one V, its nearest V (at first 1.76 Å away) moves about 0.1 Å outwards, and its 3 nearest Mg (at first 2.07 to 2.12 Å away) move by 0.2 to 0.5 Å outwards. At a charge of +1, its nearest V (at first 1.76 Å away) moves about 0.1 Å outwards, and its 3 nearest Mg (at first 2.07 to 2.12 Å away) move about 0.1 Å outwards. At a charge of 0, with one unpaired electron and 68% of the atoms' spin on one V, its nearest V (at first 1.76 Å away) moves about 0.05 Å outwards, and its 3 nearest Mg (at first 2.07 to 2.12 Å away) move about 0.05 Å outwards.", "Where a closed shell's last filled and first empty orbitals lay close in energy and were at least partly localised, our DFT code relaxed it in r²SCAN both without spin and as a triplet. For the charge of +3, where they lay 0.50 eV apart, the triplet puts a hole into the valence band, and so isn't counted as a state of the defect; its total energy is 0.09 eV higher than the closed shell's. With the true, wider gap the defect might hold such a triplet, so the spin at +3 is unsure in r²SCAN. For the charge of −1, where they lay 0.03 eV apart, the triplet was then relaxed in VASP too, and there it puts an electron into the conduction band, and so isn't counted as a state of the defect; its total energy is 0.32 eV lower than the closed shell's. With the true, wider gap the defect might hold such a triplet, so the spin at −1 is unsure in r²SCAN. No state with opposed spins and no net moment was sought.", "For the charge of −1 the higher spin is passed over only for how its spread carriers are counted. With the true, wider gap the defect might hold them otherwise than in r²SCAN, and that spin might then be the lower. So the energy at a charge of −1 turns on that, and isn't settled. That leaves the list of stable charges unsettled.", "At a charge of +2 the defect can capture an electron from the conduction-band bottom, which frees 2.07 eV. The atoms then move, by 2.1 amu^½ Å in mass-weighted distance, and give 0.46 eV to phonons, so the emission peaks at 1.61 eV. Of that relaxation, 0.17 eV is the correction for the cell's size, mostly for the ions' polarisation beyond it. The motion and its forces are only those within the cell. By the forces that set off that motion, the phonons' mean energy is 59 meV. That makes the band 0.39 eV wide at half its height in the cold, and 0.43 eV at 300 K. The classical barrier to capture and the Huang–Rhys factor are too sensitive to the small forces that were left on the initial structure to be given. Any error in HSE06's gap passes into these energies. Stiff modes rule the phonons' mean energy, so a Huang–Rhys factor made from it would be a lower bound. In our tests in GaN, this method's emission peaks were 0.15 to 0.9 eV too low.", "This method gives each carrier all of its band edge's move from r²SCAN to HSE06, or none of it, though a carrier may really take a part. Carriers that several atoms near the defect share are given none, which may leave the calculated state too low at a charge of +3. Carriers in a wide orbital are given all of it, which raises the calculated state by 0.8 eV at a charge of −1, and may be too much. So the energy at a charge of −1 turns on that, and isn't settled.", "A separate search, for the crystal's doping limits, found this defect lower at a charge of −1, though perhaps on another site. So a stable charge or a level may be missing or wrong here.", "N₂ is taken as no richer than at 1000 K and 1 bar, and all else is at 0 K. With the Fermi level near enough to the valence-band top its energy is below zero, so it would form until it had pushed the Fermi level back.", "HSE06 often makes so wide a gap too narrow, by a few tenths of an eV or, in the widest, by over 2 eV, so levels may lie further from one edge or both than is given, and one just inside the true gap may be missed. The edges' error also passes into the formation energies of charged states, and of those with a shallow or localised carrier.", "At some charges this defect may be lower with a carrier that traps itself beside it, since such a trap wasn't sought at every charge. So the values that this is likeliest to change aren't given, and the others are for the structures that were found.", "At some charges this defect may have a lower structure than the one that is described here, on this site or another. So the values that this is likeliest to change aren't given, and the others are for the structures that were found."]}, "run_times": {"this_property": ["Our DFT code, r²SCAN single point (12 atoms, 72 k-points): 5 s on 4 vCPUs (Intel Xeon 6975P-C).", "Our DFT code, HSE06 single point with band energies (12 atoms, 64 k-points, bands at 4 k-points): 47 s on 16 vCPUs (Intel Xeon).", "Our DFT code, r²SCAN single point with band energies (12 atoms, 126 k-points, bands at 4 k-points): 15 s on 4 vCPUs (Intel Xeon).", "Our DFT code, r²SCAN DFPT Γ-point phonons, permittivity and Born charges with their ground state (12 atoms, 96 k-points, further k-points of its own for the field's response): 87 s on 4 vCPUs (Intel Xeon Platinum 8175M).", "pydefect, finite-size charge corrections, 18 runs: 2 to 7 s each on 4 vCPUs, summing to 53 s.", "Our DFT code, r²SCAN relaxation of a supercell's atoms, to compare its spins, 4 runs (71 atoms, 1 k-point): from 56 s (2 steps) to 3.2 min (spin-polarised, 4 steps) on 4 vCPUs, summing to 6.9 min.", "Its runs, timed or not, include those on the perfect crystal, and any on an element, but not those behind its hull of competing phases."]}}